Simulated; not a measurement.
{"formula": "Ba2Au4Ge5", "space_group": "Fmmm", "property": "Mössbauer parameters", "of": {"nucleus": "197Au"}, "method": {"name": "r²SCAN", "program": "dft", "known_error": "Those of linear gold(I) were 11 to 38% too small, and those of square-planar gold(III) up to 1.9 mm/s off, most of all where the measured one is near zero."}, "notes": ["Spin–orbit coupling is left out, which can move the gradients at and beside Au. In our tests it moved some heavy elements' by next to nothing, and Bi's in Bi₂Se₃ by over half.", "Where the asymmetry is near 1, the signs and Vzz's axis say little.", "The line was fitted to shifts from −1.47 to +2.45 mm/s, so one outside that range may be further off."], "structure": {"cell": {"a": 6.354, "b": 10.446, "c": 15.392}, "sites": [["Ba", "8i", 0, 0, 0.3621], ["Au", "16m", 0, 0.1421, 0.141], ["Ge", "4a", 0, 0, 0], ["Ge", "8e", 0.25, 0.25, 0], ["Ge", "8f", 0.25, 0.25, 0.25]], "relaxed_in": "r²SCAN", "starting_structure": "a calculated one from the Alexandria database"}, "values": {"sites": {"Au": {"isomer_shift_mm_per_s": null, "quadrupole_splitting_mm_per_s": -1.6, "Vzz_1e21_V_per_m2": -13.6, "asymmetry": 0.83, "Vzz_axis": "towards a neighbouring Ge"}}}, "ground_state": {"method": "r²SCAN", "program": "dft", "energy_above_hull_meV_per_atom": 135, "magnetic_order": "none"}, "notes_on_the_results": {"notes": ["The parameters are for atoms at rest. Velocities are for the γ ray of 77.3 keV. The splitting has the sign of eQVzz, for the ground level's tabulated quadrupole moment Q of +547 mb (Stone, IAEA, INDC(NDS)-0833, 2021).", "At Au the isomer shift comes out as +3.36 mm/s.", "By Löwdin's projections in the DFT code, Au's d orbitals hold 9.59 electrons, and dxy + dx²−y² − (dxz + dyz)/2 − dz² is +0.10, with z along the axis of Vzz. These counts move charge from anions to cations, so they compare only between sites with like neighbours, and to about 0.03 electron. A positive imbalance makes Vzz more positive, but uneven p orbitals, which aren't counted, often outweigh it.", "The isomer shift is against a source in Pt, from the density at the nucleus by a straight line that is fitted to the measured shifts of 12 sites. It misses those by nearly a fifth of their range, so the shift isn't given as a value."]}, "run_times": {"this_property": ["r²SCAN single point with electric field gradients (11 atoms, 720 k-points): 66 s on 4 vCPUs (Intel Xeon).", "r²SCAN single point with electric field gradients on a coarser k-mesh as a check (11 atoms, 384 k-points): 72 s on 4 vCPUs (Intel Xeon).", "r²SCAN single point (11 atoms, 384 k-points): 18 s on 16 vCPUs (Intel Xeon).", "Together these used 14 vCPU-minutes."]}}